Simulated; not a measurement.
{"formula": "LaCuOSe", "space_group": "P4/nmm", "property": "relaxed structure and ground state", "method": {"name": "r²SCAN0", "program": "dft", "in_general": "The crystal is relaxed with density functional theory in a plane-wave PAW code, using r²SCAN0, a hybrid of r²SCAN with a quarter of exact exchange, with spin. DFT starts from a learned potential's guess (PET-MAD or PET-OMat) where that lies near the starting structure, and from the starting structure too where the guess goes far. A few collinear magnetic orders are tried wherever a moment survives, and the relaxation keeps the starting symmetry unless such an order lowers it. All this is at 0 K, for perfectly ordered crystals, without zero-point energy, spin–orbit coupling, a Hubbard U or long-range dispersion forces. Here r²SCAN relaxes each crystal first and searches its magnetic orders. r²SCAN0 then relaxes it again on a coarser k-mesh, and its energy is corrected to the usual mesh by the change that r²SCAN shows between the two. In HSE06, where we tested it, that leaves an error of about 2 meV per atom in an insulator, and up to 20 in a metal. Where both functionals give a crystal no moments and a gap of over 0.15 eV, and r²SCAN shows that the coarser mesh displaces its structure, that is corrected in the same way."}, "values": {"volume_Å3_per_atom": 18.17, "density_g_per_cm3": 6.8, "formation_energy_eV_per_atom": -2.381, "band_gap_eV": 3.74, "least_direct_gap_eV": 3.74, "magnetic_order": "none"}, "structure": {"origin_choice": 2, "cell": {"a": 4.054, "c": 8.842}, "sites": [["La", "2c", 0.25, 0.25, 0.3615], ["Cu", "2a", 0.75, 0.25, 0], ["O", "2b", 0.75, 0.25, 0.5], ["Se", "2c", 0.25, 0.25, 0.8316]], "relaxed_in": "r²SCAN0", "starting_structure": "a measured one from the Crystallography Open Database", "before_relaxation": {"space_group": "P4/nmm", "origin_choice": 2, "cell": {"a": 4.067, "c": 8.798}, "sites": [["La", "2c", 0.25, 0.25, 0.3602], ["Cu", "2a", 0.75, 0.25, 0], ["O", "2b", 0.75, 0.25, 0.5], ["Se", "2c", 0.25, 0.25, 0.8302]]}}, "measured": ["Measured at an unlisted temperature: a = 4.067 Å and c = 8.798 Å (Ueda and Hosono, Thin Solid Films 411, 115, 2002; COD 1532344). The relaxed volume is 0.1% smaller. In the measured cell, the relaxed fractional coordinates put every atom within 0.02 Å of its measured place."], "notes_on_the_results": {"notes": ["Relaxed LaCuOSe: space group P4/nmm, 8 atoms in the primitive cell, 18.17 Å³ per atom, 6.80 g/cm³", "Neighbours: La has 4 O at 2.37 Å and 4 Se at 3.34 Å [1 more Se at 4.16 Å]. Cu has 4 Se at 2.52 Å and 4 Cu at 2.87 Å [CuSe₄ tetrahedron]. O has 4 La at 2.37 Å. Se has 4 Cu at 2.52 Å and 4 La at 3.34 Å. The shortest La–La distance is 3.77 Å and La–Cu 3.79 Å.", "Formation energy: −2.381 eV per atom, from double hcp La (space group P6_3/mmc), fcc Cu (space group Fm-3m), O₂ molecules and trigonal Se (space group P3_121).", "Magnetism: no moments.", "r²SCAN had relaxed the crystal to 18.14 Å³ per atom.", "Band gap (r²SCAN0): 3.74 eV, direct, at Γ. On this structure r²SCAN's gap is 1.89 eV, and direct."]}, "run_times": {"this_calculation": ["r²SCAN single point, 4 runs (8 atoms): from 4 s (75 k-points) to 8 s (294 k-points) on 4 vCPUs (AMD EPYC), summing to 26 s.", "r²SCAN relaxation (8 atoms, 64 k-points, 5 steps): 7 s on 4 vCPUs (AMD EPYC).", "r²SCAN0 relaxation (8 atoms, 75 k-points, 5 steps): 30 s on 16 vCPUs (AMD EPYC).", "r²SCAN single point with band energies, 2 runs (8 atoms, 64 k-points): 4 s (bands at 3 k-points) and 8 s (bands at 63 k-points) on 4 vCPUs (AMD EPYC).", "r²SCAN0 single point with band energies (8 atoms, 64 k-points, bands at 3 k-points): 61 s on 16 vCPUs (Intel Xeon).", "Together these used 27 vCPU-minutes."]}}